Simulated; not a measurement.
{"formula": "Mn2ZnGe", "space_group": "P4/mmm", "property": "plasma frequency and Fermi velocity", "method": {"name": "r²SCAN", "program": "The DFT code and BoltzTraP2 26.3.1", "known_error": "In our tests on 28 metals, its plasma frequencies missed the measured ones by 13% in the median and were mostly too high, most of all in the magnets Fe and FeSn, at 1.7 and 2.6 times the measured."}, "notes": ["BoltzTraP2 interpolated the bands from 175 irreducible k-points. The sums over the Fermi surface are at 300 K, without spin–orbit coupling. The plasma frequency is Drude's, unscreened. All electrons are taken to have one mean free path λ, which isn't calculated. Correlations that make electrons heavier are left out.", "These are the figures of the magnetic order that is given, and can change much with that order.", "The remaining notes are on the crystal's structure and ground state.", "r²SCAN can give a metal moments that are too large, or that the real one lacks, and can choose the wrong order.", "r²SCAN's large moments on Mn made several metals' volumes over 5% too large in our tests."], "caution": "The crystal's structure or ground state is in some doubt; see the notes after the results.", "structure": {"cell": {"a": 3.927, "c": 3.647}, "sites": [["Mn", "2e", 0, 0.5, 0.5], ["Zn", "1a", 0, 0, 0], ["Ge", "1c", 0.5, 0.5, 0]], "relaxed_in": "r²SCAN", "starting_structure": "a calculated one from the Alexandria database"}, "values": {"plasma_frequency_eV": 3.16, "rms_fermi_velocity_1e5_m_per_s": 4.06, "resistivity_times_mean_free_path_1e-16_ohm_m2": 21.9, "lowest_plasma_frequency_eV": 2.82, "highest_plasma_frequency_eV": 3.77, "resistivity_times_mean_free_path_along_best_axis_1e-16_ohm_m2": 15.2, "resistivity_times_mean_free_path_along_worst_axis_1e-16_ohm_m2": 28.0}, "ground_state": {"method": "r²SCAN", "program": "dft", "energy_above_hull_meV_per_atom": 34, "magnetic_order": "antiferromagnetic"}, "notes_on_the_results": {"notes": ["The plasma frequency is 2.82 eV in the ab plane and 3.77 along c, with a root mean square of 3.16. On their own k-mesh, these sums have 0.33 states per eV and atom at the Fermi level.", "The resistivity times λ is 28.0 × 10⁻¹⁶ Ω m² in the ab plane and 15.2 along c, with a harmonic mean of 21.9.", "The remaining notes are on the crystal's structure and ground state.", "Against the structure on which the magnetic orders were first compared, the lowest one's relaxation strains the crystal by up to 3.6%."]}, "run_times": {"this_property": ["r²SCAN single point with band energies, 3 runs (8 atoms, 2,000 k-points, spin-polarised): from 18 s (bands at 75 k-points) to 25 s (bands at 320 k-points) on 16 vCPUs (AMD EPYC), summing to 63 s.", "BoltzTraP2, band interpolation and Boltzmann transport, 2 runs (8 atoms, 10 bands): 7 s (75 irreducible k-points) and 7 s (175 irreducible k-points) on 4 vCPUs (AMD EPYC).", "Together these used 18 vCPU-minutes."]}}